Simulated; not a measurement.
{"formula": "C13H10CrO5S", "space_group": "P-1", "property": "electric field gradients and quadrupole couplings", "method": {"name": "r²SCAN+rVV10", "program": "dft", "known_error": "In our tests on 74 crystals, 83 quadrupole couplings of various elements lay typically 10% from the measured ones, and within 25% four times in five, though small ones can be far off."}, "notes": ["The gradients are for atoms at rest. Vzz is the tensor's principal value of largest size. A coupling is the size of eQVzz/h, for the isotope's tabulated quadrupole moment Q (Stone, IAEA, INDC(NDS)-0833, 2021). A site's number counts its element's sites in the structure's order.", "Our tests had no ²H. Where water or a CH₃, NH₃ or NH₄ group turns, a measured coupling is an average, and can be far smaller."], "caution": "Some of these results are doubtful; see the notes after them.", "values": {"sites": {"Cr": {"Vzz_1e21_V_per_m2": 4.32, "asymmetry": 0.49, "isotope": "53Cr", "quadrupole_coupling_size_MHz": 15.7, "highest_NQR_line_MHz": 8.14}, "H1": {"Vzz_1e21_V_per_m2": 2.79, "asymmetry": 0.05, "isotope": "2H", "quadrupole_coupling_size_MHz": 0.193, "highest_NQR_line_MHz": 0.147}, "H2": {"Vzz_1e21_V_per_m2": 2.85, "asymmetry": 0.04, "isotope": "2H", "quadrupole_coupling_size_MHz": 0.197, "highest_NQR_line_MHz": 0.15}, "H3": {"Vzz_1e21_V_per_m2": 2.73, "asymmetry": 0.04, "isotope": "2H", "quadrupole_coupling_size_MHz": 0.189, "highest_NQR_line_MHz": 0.144}, "H4": {"Vzz_1e21_V_per_m2": 2.86, "asymmetry": 0.04, "isotope": "2H", "quadrupole_coupling_size_MHz": 0.198, "highest_NQR_line_MHz": 0.15}, "H5": {"Vzz_1e21_V_per_m2": 2.79, "asymmetry": 0.04, "isotope": "2H", "quadrupole_coupling_size_MHz": 0.192, "highest_NQR_line_MHz": 0.146}, "H6": {"Vzz_1e21_V_per_m2": 2.86, "asymmetry": 0.05, "isotope": "2H", "quadrupole_coupling_size_MHz": 0.198, "highest_NQR_line_MHz": 0.151}, "H7": {"Vzz_1e21_V_per_m2": 2.74, "asymmetry": 0.08, "isotope": "2H", "quadrupole_coupling_size_MHz": 0.189, "highest_NQR_line_MHz": 0.146}, "H8": {"Vzz_1e21_V_per_m2": 2.83, "asymmetry": 0.08, "isotope": "2H", "quadrupole_coupling_size_MHz": 0.195, "highest_NQR_line_MHz": 0.15}, "H9": {"Vzz_1e21_V_per_m2": 2.71, "asymmetry": 0.09, "isotope": "2H", "quadrupole_coupling_size_MHz": 0.187, "highest_NQR_line_MHz": 0.144}, "H10": {"Vzz_1e21_V_per_m2": 2.77, "asymmetry": 0.09, "isotope": "2H", "quadrupole_coupling_size_MHz": 0.191, "highest_NQR_line_MHz": 0.148}, "C1": {"Vzz_1e21_V_per_m2": -6.7, "asymmetry": 0.04}, "C2": {"Vzz_1e21_V_per_m2": -6.59, "asymmetry": 0.09}, "C3": {"Vzz_1e21_V_per_m2": -6.2, "asymmetry": 0.13}, "C4": {"Vzz_1e21_V_per_m2": 3.0, "asymmetry": 0.11}, "C5": {"Vzz_1e21_V_per_m2": 3.24, "asymmetry": 0.07}, "C6": {"Vzz_1e21_V_per_m2": 3.32, "asymmetry": 0.16}, "C7": {"Vzz_1e21_V_per_m2": 3.3, "asymmetry": 0.11}, "C8": {"Vzz_1e21_V_per_m2": -6.85, "asymmetry": 0.04}, "C9": {"Vzz_1e21_V_per_m2": -5.91, "asymmetry": 0.93}, "C10": {"Vzz_1e21_V_per_m2": -2.72, "asymmetry": 0.42}, "C11": {"Vzz_1e21_V_per_m2": 5.06, "asymmetry": 0.03}, "C12": {"Vzz_1e21_V_per_m2": 2.84, "asymmetry": 0.19}, "C13": {"Vzz_1e21_V_per_m2": 2.36, "asymmetry": 0.23}, "O1": {"Vzz_1e21_V_per_m2": -0.73, "asymmetry": 0.56, "Vzz_axis": "towards a neighbouring C", "isotope": "17O", "quadrupole_coupling_size_MHz": 0.449, "highest_NQR_line_MHz": 0.128}, "O2": {"Vzz_1e21_V_per_m2": -1.11, "asymmetry": 0.52, "Vzz_axis": "at 89° to its shortest bond (to C)", "isotope": "17O", "quadrupole_coupling_size_MHz": 0.69, "highest_NQR_line_MHz": 0.198}, "O3": {"Vzz_1e21_V_per_m2": -0.98, "asymmetry": 0.9, "Vzz_axis": "towards a neighbouring C", "isotope": "17O", "quadrupole_coupling_size_MHz": 0.609, "highest_NQR_line_MHz": 0.164}, "O4": {"Vzz_1e21_V_per_m2": -1.14, "asymmetry": 0.44, "Vzz_axis": "towards a neighbouring C", "isotope": "17O", "quadrupole_coupling_size_MHz": 0.708, "highest_NQR_line_MHz": 0.205}, "O5": {"Vzz_1e21_V_per_m2": 14.5, "asymmetry": 0.06, "Vzz_axis": "at 32° to its shortest bond (to C)", "isotope": "17O", "quadrupole_coupling_size_MHz": 9.0, "highest_NQR_line_MHz": 2.7}, "S": {"Vzz_1e21_V_per_m2": -20.7, "asymmetry": 0.67, "isotope": "33S", "quadrupole_coupling_size_MHz": 34.7, "highest_NQR_line_MHz": 18.6}}}, "structure": {"cell": {"a": 7.325, "b": 9.429, "c": 10.589, "alpha": 70.89, "beta": 73.57, "gamma": 77.42}, "sites": [["Cr", "2i", 0.1668, 0.2994, 0.2375], ["H", "2i", 0.0277, 0.0759, 0.0723], ["H", "2i", 0.0895, 0.1941, 0.6734], ["H", "2i", 0.174, 0.8964, 0.1066], ["H", "2i", 0.2418, 0.9435, 0.6402], ["H", "2i", 0.2826, 0.0668, 0.018], ["H", "2i", 0.2655, 0.3446, 0.7386], ["H", "2i", 0.3111, 0.4305, 0.4337], ["H", "2i", 0.3986, 0.7516, 0.2363], ["H", "2i", 0.4816, 0.4873, 0.2742], ["H", "2i", 0.4413, 0.5805, 0.5677], ["C", "2i", 0.0038, 0.6943, 0.5945], ["C", "2i", 0.0402, 0.659, 0.8444], ["C", "2i", 0.1582, 0.4999, 0.218], ["C", "2i", 0.1641, 0.0163, 0.0968], ["C", "2i", 0.2341, 0.1502, 0.6868], ["C", "2i", 0.3189, 0.0098, 0.6685], ["C", "2i", 0.334, 0.2354, 0.7231], ["C", "2i", 0.3452, 0.3298, 0.0674], ["C", "2i", 0.4021, 0.2039, 0.3161], ["C", "2i", 0.3974, 0.961, 0.2765], ["C", "2i", 0.459, 0.4099, 0.3775], ["C", "2i", 0.4792, 0.8185, 0.2611], ["C", "2i", 0.4957, 0.0499, 0.3103], ["O", "2i", 0.1123, 0.6716, 0.4976], ["O", "2i", 0.1383, 0.6291, 0.2057], ["O", "2i", 0.1686, 0.6371, 0.8945], ["O", "2i", 0.4586, 0.354, 0.9654], ["O", "2i", 0.5049, 0.2573, 0.3689], ["S", "2i", 0.1613, 0.0403, 0.2602]], "relaxed_in": "r²SCAN+rVV10", "starting_structure": "a measured one from the Crystallography Open Database"}, "ground_state": {"method": "r²SCAN+rVV10", "program": "dft", "energy_above_hull_meV_per_atom": 351, "magnetic_order": "none"}, "notes_on_the_results": {"notes": ["By Löwdin's projections, O2's p orbital along the axis of Vzz holds 1.55 electrons, and the two across it 1.54 each on average; O4's p orbital along the axis of Vzz holds 1.57 electrons, and the two across it 1.50 each on average; O5's p orbital along the axis of Vzz holds 1.28 electrons, and the two across it 1.68 each on average. These counts move charge from anions to cations, so they compare only between sites with like neighbours, and to about 0.03 electron. In our tests such counts followed large changes of a gradient, but not always those of about 10%.", "Where the asymmetry is near 1, Vzz's sign and axis say little.", "The remaining notes are on the crystal's structure and ground state.", "Its volume ends 9% smaller than in the measured structure from which it began. The calculation leaves out thermal and zero-point expansion.", "In our tests on crystals of molecules, so narrow a gap in r²SCAN+rVV10 was typically 25 to 40% narrower than HSE06's."]}, "run_times": {"this_property": ["r²SCAN+rVV10 single point with electric field gradients (60 atoms, 72 k-points): 61 s on 16 vCPUs (Intel Xeon).", "r²SCAN+rVV10 single point (60 atoms, 72 k-points): 46 s on 16 vCPUs (AMD EPYC).", "Together these used 29 vCPU-minutes."]}}